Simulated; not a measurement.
{"formula": "Y3Si2O6Cl5", "space_group": "C2/m", "property": "effective masses", "method": {"name": "r²SCAN without spin–orbit coupling or phonons, as the bare bands' conductivity masses, averaged over each edge's carriers at 300 K", "program": "The DFT code and BoltzTraP2 26.3.1", "known_error": "We have no test on bands as narrow as its holes', whose masses depend strongly on the functional, and whose real carriers often hop as small polarons, while in our tests the electrons' masses of 12 semiconductors were 8% off HSE06's."}, "notes": ["A carrier's mass is the harmonic mean over directions.", "The distance to the next band is the least at one k-point, among the states within 0.1 eV of the edge.", "Coordinates of k are in the reciprocal axes of the conventional cell.", "The remaining notes are on the crystal's structure and ground state.", "The gap in r²SCAN is typically 20 to 30% too narrow, by our tests."], "values": {"electron_mass_mₑ": 1.8, "electron_masses_by_direction_mₑ": {"along b": 0.72, "at 2° from a": 5.2, "at 2° from the normal to the ab plane": 13}, "electron_density_of_states_mass_mₑ": 3.2, "effective_density_of_conduction_states_at_300_K_per_cm3": 1.5e+20, "conduction_bottom_at": "zone-boundary point k = (1, 0, −0.5)", "distance_to_the_next_conduction_band_eV": 0.19, "hole_mass_mₑ": 5.1, "hole_masses_by_direction_mₑ": {"along b": 3.0, "at 9° from c": 5.3, "at 9° from the normal to the bc plane": 15}, "hole_density_of_states_mass_mₑ": 5.4, "effective_density_of_valence_states_at_300_K_per_cm3": 3.2e+20, "valence_top_at": "Γ", "distance_to_the_next_valence_band_eV": 0.01}, "structure": {"cell": {"a": 10.576, "b": 10.384, "c": 11.619, "beta": 103.26}, "sites": [["Y", "4e", 0.25, 0.25, 0], ["Y", "8j", 0.1671, 0.2487, 0.67], ["Si", "8j", 0.0364, 0.1452, 0.1444], ["O", "4g", 0, 0.1399, 0], ["O", "4i", 0.0483, 0, 0.1956], ["O", "8j", 0.0874, 0.2194, 0.8284], ["O", "8j", 0.1744, 0.2183, 0.1716], ["Cl", "4i", 0.2218, 0, 0.6656], ["Cl", "4i", 0.3131, 0, 0.003], ["Cl", "4i", 0.3773, 0, 0.3578], ["Cl", "8j", 0.1055, 0.2201, 0.4205]], "relaxed_in": "r²SCAN", "starting_structure": "a measured one from the Crystallography Open Database"}, "ground_state": {"method": "r²SCAN", "program": "dft", "energy_above_hull_meV_per_atom": 2, "magnetic_order": "none"}, "run_times": {"this_property": ["r²SCAN single point with band energies, 5 runs (32 atoms, 18 k-points): from 15 s (bands at 32 k-points) to 63 s (bands at 320 k-points) on 16 vCPUs (AMD EPYC), summing to 3.8 min.", "BoltzTraP2, band interpolation and Boltzmann transport (32 atoms, 11 bands, 478 irreducible k-points): 9 s on 4 vCPUs (AMD EPYC).", "Together these used 61 vCPU-minutes."]}}